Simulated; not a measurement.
{"formula": "Li2TiGeO5", "space_group": "P4/nmm", "property": "relaxed structure and ground state", "method": {"name": "LDA", "program": "dft", "in_general": "The crystal is relaxed with density functional theory in a plane-wave PAW code, using LDA, the local density approximation, with spin. DFT starts from a learned potential's guess (PET-MAD or PET-OMat) where that lies near the starting structure, and from the starting structure too where the guess goes far. A few collinear magnetic orders are tried wherever a moment survives, and the relaxation keeps the starting symmetry unless such an order lowers it. All this is at 0 K, for perfectly ordered crystals, without zero-point energy, spin–orbit coupling, a Hubbard U or long-range dispersion forces.", "caveats": ["Its PAW files were made for PBE, and in tests two programs' LDA formation energies typically differed by 0.01 eV per atom, and by 0.02 in oxides."]}, "values": {"volume_Å3_per_atom": 10.24, "density_g_per_cm3": 3.86, "formation_energy_eV_per_atom": -2.619, "band_gap_eV": 3.66, "least_direct_gap_eV": 3.96, "magnetic_order": "none"}, "structure": {"origin_choice": 2, "cell": {"a": 6.572, "c": 4.27}, "sites": [["Li", "4d", 0, 0, 0], ["Ti", "2c", 0.25, 0.25, 0.384], ["Ge", "2b", 0.75, 0.25, 0.5], ["O", "2c", 0.25, 0.25, 0.782], ["O", "8i", 0.25, 0.5356, 0.2603]], "relaxed_in": "LDA", "starting_structure": "a calculated one from the Materials Project", "before_relaxation": {"space_group": "P4/nmm", "origin_choice": 2, "cell": {"a": 6.659, "c": 4.553}, "sites": [["Li", "4d", 0, 0, 0], ["Ti", "2c", 0.25, 0.25, 0.3956], ["Ge", "2b", 0.75, 0.25, 0.5], ["O", "2c", 0.25, 0.25, 0.7726], ["O", "8i", 0.25, 0.5364, 0.2685]]}}, "notes_on_the_results": {"notes": ["Relaxed Li₂TiGeO₅: space group P4/nmm, 18 atoms in the primitive cell, 10.24 Å³ per atom, 3.86 g/cm³", "Neighbours: Li has 6 O (4 at 2.00 and 2 at 2.50 Å). Ti has 5 O (1 at 1.70 and 4 at 1.95 Å) [TiO₅ square pyramid; 1 more O at 2.57 Å]. Ge has 4 O at 1.74 Å [GeO₄ tetrahedron]. O1 has 1 Ti at 1.70 Å and 4 Li at 2.50 Å. O2 has 1 Ge at 1.74 Å, 1 Ti at 1.95 Å and 2 Li at 2.00 Å. The shortest Li–Ti distance is 2.84 Å, Li–Ge 3.16 Å, Li–Li 3.29 Å and Ti–Ge 3.32 Å.", "Formation energy: −2.619 eV per atom, from bcc Li (space group Im-3m), ω-Ti (space group P6/mmm; LDA puts this form 24 meV per atom lower than hcp Ti), Ge (space group Fd-3m) and O₂ molecules.", "Magnetism: no moments survive from a start with parallel spins.", "Band gap (LDA): 3.66 eV, indirect, from Γ to M. The least direct gap is 3.96 eV, at Γ."]}, "run_times": {"this_calculation": ["LDA single point, 2 runs (18 atoms): 10 s (192 k-points) and 11 s (48 k-points, spin-polarised) on 4 vCPUs (Intel Xeon).", "LDA relaxation (18 atoms, 48 k-points, 7 steps): 11 s on 4 vCPUs (Intel Xeon).", "LDA single point with band energies, 2 runs (18 atoms, 48 k-points): 7 s (bands at 12 k-points) and 12 s (bands at 60 k-points) on 4 vCPUs (Intel Xeon).", "Together these used 3.4 vCPU-minutes."]}}